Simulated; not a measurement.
{"formula": "LaCuIn", "space_group": "P-62m", "property": "electron–phonon coupling and superconductivity", "method": {"name": "Harmonic phonons and their coupling to the electrons by linear response in r²SCAN, without spin–orbit coupling, and then the isotropic Eliashberg equations, with an assumed μ* of 0.13, the conventional value (arXiv:cond-mat/9604124), which we take at the phonons' root mean square energy", "program": "dft", "known_error": "In our tests on 39 superconductors it gave 0.3 to 5.5 times the measured transition temperature, and typically 1.3 times, on 20 its λ was typically 1.5 times the value inferred from experiment, and a few metals that hardly superconduct, or don't, got transitions of up to 12 K."}, "notes": ["The mesh of phonons stands for a supercell 13 Å wide. The electrons' smearing of 0.4 eV, with which the phonons were calculated, can hide a weak charge-density wave. For the sums over the Fermi surface, the phonons and their coupling were interpolated onto a much denser mesh.", "The anisotropic transition temperature is from equations that let the gap vary over the Fermi surface, and follow the density of states away from the Fermi level.", "A transition temperature of zero means that none was found down to 0.1 K."], "caution": "Some of these results are doubtful; see the notes after them.", "structure": {"cell": {"a": 7.578, "c": 4.257}, "sites": [["La", "3f", 0.4182, 0, 0], ["Cu", "1a", 0, 0, 0], ["Cu", "2d", "1/3", "2/3", 0.5], ["In", "3g", 0.7598, 0, 0.5]], "relaxed_in": "r²SCAN", "starting_structure": "a calculated one from the Open Quantum Materials Database"}, "values": {"electron_phonon_coupling_lambda": 0.37, "lambda_by_the_element_that_moves": {"La": 0.15, "Cu": 0.1, "In": 0.12}, "three_lowest_branches_share_of_lambda_percent": 30, "most_strongly_coupled_share_of_the_zone_that_gives_half_of_lambda_percent": 46, "superconducting_temperature_K": 0.0, "superconducting_temperature_at_other_mu_star_K": {"0.10": 0.26, "0.16": 0}, "superconducting_temperature_anisotropic_K": 0.11, "sommerfeld_coefficient_with_phonon_enhancement_mJ_per_K2_per_mol_of_formula_units": 5.0, "states_of_both_spins_at_fermi_level_per_eV_per_atom": 0.52, "plasma_energy_eV": 2.6, "root_mean_square_fermi_speed_1e6_m_per_s": 0.34, "coupling_weighted_logarithmic_mean_phonon_energy_meV": 9.6, "coupling_weighted_root_mean_square_phonon_energy_meV": 11, "lambda_times_mean_square_phonon_energy_meV2": 45, "phonon_energy_below_which_half_of_lambda_lies_meV": 9.7, "highest_phonon_energy_meV": 22}, "ground_state": {"method": "r²SCAN", "program": "dft", "energy_above_hull_meV_per_atom": 2, "magnetic_order": "none"}, "notes_on_the_results": {"notes": ["The density of states is averaged over much less than 0.1 eV, and a mean over that range differs from it.", "With an eighth of the points on the mesh for the Fermi surface, λ comes out 2% higher. The full mesh's density of states is within 3% of the converged one. The phonons' own mesh wasn't refined. At q = (0, 0, 0.5) and q = (0.5, 0, 0.5) in the reciprocal axes of the cell that is given, where a distortion would double the primitive cell, the phonons are merely interpolated, so an instability there could be missed."]}, "run_times": {"this_property": ["r²SCAN single point, 2 runs (9 atoms): 7 s (54 k-points) and 14 s (588 k-points) on 4 vCPUs (AMD EPYC).", "r²SCAN relaxation (9 atoms, 225 k-points, 2 steps): 8 s on 4 vCPUs (AMD EPYC).", "r²SCAN DFPT electron–phonon coupling with its ground state, Boltzmann resistivity and Eliashberg equations (9 atoms, 324 k-points, 12-point q-mesh, 6,144-point fine k- and q-mesh): 8.1 min on 60 vCPUs (AMD EPYC).", "Together these used 8.1 vCPU-hours."]}}